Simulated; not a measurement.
{"formula": "TlBiSiS4", "space_group": "P2_1/c", "property": "electric field gradients and quadrupole couplings", "method": {"name": "r²SCAN+rVV10", "program": "dft", "known_error": "In our tests on 74 crystals, 83 quadrupole couplings of various elements lay typically 10% from the measured ones, and within 25% four times in five, though small ones can be far off."}, "notes": ["The gradients are for atoms at rest. Vzz is the tensor's principal value of largest size. A coupling is the size of eQVzz/h, for the isotope's tabulated quadrupole moment Q (Stone, IAEA, INDC(NDS)-0833, 2021, and for Bi arXiv:2503.19488). A site's number counts its element's sites in the structure's order. The gradients are calculated with harder PAW data than usual, which can change the gradients at elements other than Bi by about a tenth.", "Spin–orbit coupling is left out, which can move the gradients at and beside Tl and Bi. In our tests it moved some heavy elements' by next to nothing, and Bi's in Bi₂Se₃ by over half.", "The remaining notes are on the crystal's structure and ground state.", "Without spin–orbit coupling, the gap in r²SCAN+rVV10 of a compound of Pb, Bi or Po can be far wider than the real one, as it is in PbTe and Bi₂Te₃.", "With spin–orbit coupling a gap in r²SCAN+rVV10 is usually too narrow, so it needn't be nearer the real one than the gap without."], "caution": "Some of these results are doubtful; see the notes after them.", "values": {"sites": {"Tl": {"Vzz_1e21_V_per_m2": 6.65, "asymmetry": 0.29}, "Bi": {"Vzz_1e21_V_per_m2": 9.58, "asymmetry": 0.96, "Vzz_axis": "at 89° to its shortest bond (to S)", "isotope": "209Bi", "quadrupole_coupling_size_MHz": 97.7, "highest_NQR_line_MHz": 15.0}, "Si": {"Vzz_1e21_V_per_m2": 1.38, "asymmetry": 0.62}, "S1": {"Vzz_1e21_V_per_m2": -8.54, "asymmetry": 0.8, "isotope": "33S", "quadrupole_coupling_size_MHz": 14.3, "highest_NQR_line_MHz": 7.89}, "S2": {"Vzz_1e21_V_per_m2": 5.3, "asymmetry": 0.57, "isotope": "33S", "quadrupole_coupling_size_MHz": 8.9, "highest_NQR_line_MHz": 4.68}, "S3": {"Vzz_1e21_V_per_m2": -6.25, "asymmetry": 0.87, "isotope": "33S", "quadrupole_coupling_size_MHz": 10.5, "highest_NQR_line_MHz": 5.87}, "S4": {"Vzz_1e21_V_per_m2": -5.86, "asymmetry": 0.96, "isotope": "33S", "quadrupole_coupling_size_MHz": 9.84, "highest_NQR_line_MHz": 5.63}}}, "structure": {"cell": {"a": 8.514, "b": 6.695, "c": 12.968, "beta": 107.77}, "sites": [["Tl", "4e", 0.0669, 0.2251, 0.3791], ["Bi", "4e", 0.4397, 0.6661, 0.1287], ["Si", "4e", 0.3117, 0.743, 0.3533], ["S", "4e", 0.1615, 0.7495, 0.9558], ["S", "4e", 0.2662, 0.5222, 0.7389], ["S", "4e", 0.2764, 0.0222, 0.7597], ["S", "4e", 0.4327, 0.2258, 0.5511]], "relaxed_in": "r²SCAN+rVV10", "starting_structure": "a guess, made by putting other elements into another crystal's structure, and relaxing or resizing it with learned potentials"}, "ground_state": {"method": "r²SCAN+rVV10", "program": "dft", "energy_above_hull_meV_per_atom": 0, "magnetic_order": "none"}, "notes_on_the_results": {"notes": ["By Löwdin's projections, Bi's p orbital along the axis of Vzz holds 0.69 electrons, and the two across it 0.70 each on average. These counts move charge from anions to cations, so they compare only between sites with like neighbours, and to about 0.03 electron. In our tests an imbalance of under 0.2 electron followed the gradient poorly.", "Where the asymmetry is near 1, Vzz's sign and axis say little."]}, "run_times": {"this_property": ["r²SCAN+rVV10 single point with electric field gradients (28 atoms, 60 k-points, 800 eV cutoff): 62 s on 16 vCPUs (Intel Xeon).", "r²SCAN+rVV10 single point (28 atoms, 60 k-points): 19 s on 16 vCPUs (AMD EPYC).", "Together these used 22 vCPU-minutes."]}}